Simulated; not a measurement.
{"formula": "Na2CO3", "space_group": "P6_3/mmc", "property": "orbital make-up of the electronic states", "method": {"name": "r²SCAN, with Löwdin's projections of the states", "program": "our DFT code", "known_error": "In our tests on 61 crystals, our DFT code and VASP agreed within 0.05 eV on a centre and 1 point on a share nine times in ten, but another choice of orbitals often changes a share by 10 to 60% of itself, and typically moves a centre by 0.1 eV, or by 0.3 for an early metal's d and 0.7 for a metal's p."}, "notes": ["Our DFT code projects the states on free atoms' orbitals, made orthogonal by Löwdin's method, and our own script averages over energy, so counts and shares are approximate.", "A shell's centre is the mean energy of the middle 80% of its filled states, over all its element's atoms, and its marks are the means around their 10% and 90% points. Its count includes its share of the bonds, so a formally empty shell has one too.", "What a shell has below the lowest energy that is counted, as in the 2s bands of N, O and F, is left out, so its count can be short.", "Energies are from the valence-band top, and states are counted down to −12 eV. A shell may have gaps between its marks, so its centre is a mean and needn't be a level. Weight in a distant band can pull a mark far out, and the centre too.", "The shares of the highest filled and the lowest empty state are means over any states that are degenerate with them. Those within 0.3 eV can differ, since a flatter band nearby can outweigh that state.", "The remaining notes are on the crystal's structure and ground state.", "A real form can lie above another if it is made at high pressure or temperature. DFT can also misrank two forms, as r²SCAN puts rutile above anatase, and hcp Co above bcc.", "The gap in r²SCAN is typically 20 to 30% too narrow, by our tests."], "caution": "Some of these results are doubtful; see the notes after them.", "values": {"filled_shells": {"C 2p": {"electrons_per_atom": 1.4, "centre_eV": -6.17, "lower_mark_eV": -6.5, "upper_mark_eV": -5.9}, "O 2p": {"electrons_per_atom": 4.9, "centre_eV": -3.25, "lower_mark_eV": -7.0, "upper_mark_eV": -0.8}}, "shares_within_0.3_eV_of_the_valence_band_top_percent": {"O 2p": 99, "the rest": 1}, "shares_within_0.3_eV_of_the_conduction_band_bottom_percent": {"O 2p": 2, "the rest": 98}, "shares_of_the_highest_filled_state_percent": {"O 2p": 100}, "shares_of_the_lowest_empty_state_percent": {"the rest": 100}}, "structure": {"cell": {"a": 5.216, "c": 6.132}, "sites": [["Na", "2a", 0, 0, 0], ["Na", "2c", "1/3", "2/3", 0.25], ["C", "2d", "1/3", "2/3", 0.75], ["O", "6h", 0.809, 0.618, 0.25]], "relaxed_in": "r²SCAN", "starting_structure": "a calculated one from the Materials Project"}, "ground_state": {"method": "r²SCAN", "program": "our DFT code", "energy_above_hull_meV_per_atom": 27, "magnetic_order": "none"}, "notes_on_the_results": {"notes": ["The rest of the states lies in shells that aren't named, such as most elements' outer s, or in no orbital, as between the atoms. At the conduction-band bottom it is so large that the named shells are a poor description. Most metals' empty p shells aren't projected on, so their neighbours' counts and shares take in part of that weight.", "The remaining notes are on the crystal's structure and ground state.", "The crystal lies 27 meV per atom above another structure of this formula, one built by analogy with a form of K₂CO₃, in space group P2_1/c."]}, "run_times": {"this_property": ["Our DFT code, r²SCAN single point with density of states (12 atoms, 144 k-points, 1,296-point k-mesh for the density of states): 5 s on 16 vCPUs (AMD EPYC)."]}}